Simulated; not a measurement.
{"formula": "La3Pd2Ag9", "space_group": "Immm", "property": "electric field gradients and quadrupole couplings", "method": {"name": "r²SCAN", "program": "our DFT code", "known_error": "In our tests on 74 crystals, 83 quadrupole couplings of various elements lay typically 10% from the measured ones, and within 25% four times in five, though small ones can be far off."}, "notes": ["The gradients are for atoms at rest. Vzz is the tensor's principal value of largest size. A coupling is the size of eQVzz/h, for the isotope's tabulated quadrupole moment Q (Stone, IAEA, INDC(NDS)-0833, 2021). A site's number counts its element's sites in the structure's order.", "The gradient at Pd is what is left of large parts that cancel. In our repeats of gradients over 0.3 × 10²¹ V/m² that passed our other checks, our DFT code's and VASP's sizes differed by over a quarter at 3 of 36 sites of Pd and 12 of 55 of Pt."], "caution": "Some of these results are doubtful; see the notes after them.", "values": {"sites": {"La1": {"Vzz_1e21_V_per_m2": -2.79, "asymmetry": 0.14, "Vzz_axis": "along b", "isotope": "139La", "quadrupole_coupling_size_MHz": 13.9, "highest_NQR_line_MHz": 2.97}, "La2": {"Vzz_1e21_V_per_m2": 0.69, "asymmetry": 0.83, "Vzz_axis": "along a", "isotope": "139La", "quadrupole_coupling_size_MHz": 3.46, "highest_NQR_line_MHz": 0.686}, "Pd": {"Vzz_1e21_V_per_m2": 5.89, "asymmetry": 0.85, "isotope": "105Pd", "quadrupole_coupling_size_MHz": 94.0, "highest_NQR_line_MHz": 25.5}, "Ag1": {"Vzz_1e21_V_per_m2": 9.58, "asymmetry": 0.39}, "Ag2": {"Vzz_1e21_V_per_m2": 10.4, "asymmetry": 0.08}, "Ag3": {"Vzz_1e21_V_per_m2": -4.75, "asymmetry": 0.41}}}, "structure": {"cell": {"a": 4.668, "b": 9.906, "c": 13.016}, "sites": [["La", "2a", 0, 0, 0], ["La", "4i", 0, 0, 0.3098], ["Pd", "4h", 0, 0.172, 0.5], ["Ag", "2d", 0.5, 0, 0.5], ["Ag", "8l", 0, 0.2756, 0.1221], ["Ag", "8l", 0, 0.3602, 0.334]], "relaxed_in": "r²SCAN", "starting_structure": "a calculated one from the Alexandria database"}, "ground_state": {"method": "r²SCAN", "program": "our DFT code", "energy_above_hull_meV_per_atom": 48, "magnetic_order": "none"}, "notes_on_the_results": {"notes": ["At La2, a coarser mesh of k-points changes the gradient by 10%.", "At Pd, Ag1, Ag2 and Ag3, a coarser mesh of k-points may change the gradient by up to a quarter, or by 0.04 × 10²¹ V/m² where it is small.", "Where the asymmetry is near 1, Vzz's sign and axis say little."]}, "run_times": {"this_property": ["Our DFT code, r²SCAN single point with electric field gradients, 2 runs (14 atoms): 28 s (288 k-points) and 33 s (675 k-points) on 16 vCPUs (Intel Xeon)."]}}